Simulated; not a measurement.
{"formula": "Ba3MoO6", "space_group": "R-3", "property": "band gap under pressure", "method": {"name": "r²SCAN, from cells of slightly less and more volume with the shape and atoms relaxed, at 0 K", "program": "dft", "known_error": "In our tests of r²SCAN on nine mostly stiff crystals without moments, the gap's dE/d ln V was on average 1.0 eV from the measured one and its dE/dP 7 meV per GPa, though a soft crystal's error per GPa can be many times that."}, "notes": ["The remaining notes are on the crystal's structure and ground state.", "The gap in r²SCAN is typically 20 to 30% too narrow, by our tests."], "structure": {"cell": {"a": 10.305, "c": 11.999}, "sites": [["Ba", "18f", 0.0401, 0.2692, 0.2064], ["Mo", "3a", 0, 0, 0], ["Mo", "3b", 0, 0, 0.5], ["O", "18f", 0.0249, 0.1635, 0.9059], ["O", "18f", 0.0225, 0.1674, 0.4104]], "relaxed_in": "r²SCAN", "starting_structure": "a calculated one from the Alexandria database"}, "values": {"gap_slope_with_pressure_meV_per_GPa": 15.6, "gap_slope_with_log_volume_eV": -1.35, "least_direct_gap_slope_with_log_volume_eV": -1.53, "hydrostatic_bulk_modulus_GPa": 86.7}, "ground_state": {"method": "r²SCAN", "program": "dft", "energy_above_hull_meV_per_atom": 60, "band_gap_eV": 2.78, "magnetic_order": "none"}, "notes_on_the_results": {"notes": ["With 2% less and more volume (steps of 0.02 in ln V), and the shape and atoms relaxed, the pressure changes by +1.82 and −1.65 GPa, which is a bulk modulus of 86.7 GPa. Each 1% of volume changes a by 0.31% and c by 0.38%.", "The r²SCAN gap changes by +26 meV when squeezed and by −28 meV when stretched, so dE/d ln V is −1.35 eV and dE/dP is 15.6 meV per GPa.", "The least direct gap changes by +30 meV when squeezed and by −31 meV when stretched, so its dE/d ln V is −1.53 eV and its dE/dP is 17.6 meV per GPa.", "The remaining notes are on the crystal's structure and ground state.", "Another structure of this formula, one from Alexandria in space group P2_1/c, lies 37 meV per atom below the crystal."]}, "run_times": {"this_property": ["r²SCAN relaxation in a fixed cell, 5 runs (20 atoms, 112 k-points): from 9 s (1 step) to 18 s (4 steps) on 16 vCPUs (AMD EPYC), summing to 75 s.", "r²SCAN single point with band energies, 3 runs (20 atoms, 32 k-points, bands at 30 k-points): 8 to 10 s each on 16 vCPUs (AMD EPYC), summing to 27 s.", "Together these used 27 vCPU-minutes."]}}